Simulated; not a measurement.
{"formula": "(H3O)2C2O2N8", "space_group": "C2/m", "property": "electric field gradients and quadrupole couplings", "method": {"name": "r²SCAN+rVV10", "program": "dft", "known_error": "In our tests on 74 crystals, 83 quadrupole couplings of various elements lay typically 10% from the measured ones, and within 25% four times in five, though small ones can be far off."}, "notes": ["The gradients are for atoms at rest. Vzz is the tensor's principal value of largest size. A coupling is the size of eQVzz/h, for the isotope's tabulated quadrupole moment Q (Stone, IAEA, INDC(NDS)-0833, 2021). A site's number counts its element's sites in the structure's order.", "Our tests had no ²H, and no ¹⁴N in a molecule. Where water or a CH₃, NH₃ or NH₄ group turns, a measured coupling is an average, and can be far smaller.", "The remaining notes are on the crystal's structure and ground state.", "In a crystal of molecules, the gap in r²SCAN+rVV10 was typically 35 to 45% narrower than by G₀W₀ in our tests."], "caution": "Some of these results are doubtful; see the notes after them.", "values": {"sites": {"C": {"Vzz_1e21_V_per_m2": 1.36, "asymmetry": 0.16}, "H1": {"Vzz_1e21_V_per_m2": 1.33, "asymmetry": 0.41, "isotope": "2H", "quadrupole_coupling_size_MHz": 0.092, "highest_NQR_line_MHz": 0.078}, "H2": {"Vzz_1e21_V_per_m2": 2.4, "asymmetry": 0.23, "isotope": "2H", "quadrupole_coupling_size_MHz": 0.166, "highest_NQR_line_MHz": 0.134}, "H3": {"Vzz_1e21_V_per_m2": 2.0, "asymmetry": 0.25, "isotope": "2H", "quadrupole_coupling_size_MHz": 0.138, "highest_NQR_line_MHz": 0.112}, "O1": {"Vzz_1e21_V_per_m2": 26.0, "asymmetry": 0.04, "isotope": "17O", "quadrupole_coupling_size_MHz": 16.1, "highest_NQR_line_MHz": 4.83}, "O2": {"Vzz_1e21_V_per_m2": -16.1, "asymmetry": 0.1, "isotope": "17O", "quadrupole_coupling_size_MHz": 9.94, "highest_NQR_line_MHz": 2.98}, "N1": {"Vzz_1e21_V_per_m2": -8.0, "asymmetry": 0.99, "isotope": "14N", "quadrupole_coupling_size_MHz": 3.95, "highest_NQR_line_MHz": 3.94}, "N2": {"Vzz_1e21_V_per_m2": -5.24, "asymmetry": 0.58, "Vzz_axis": "along b", "isotope": "14N", "quadrupole_coupling_size_MHz": 2.59, "highest_NQR_line_MHz": 2.32}, "N3": {"Vzz_1e21_V_per_m2": -7.37, "asymmetry": 0.89, "Vzz_axis": "at 54° to its shortest bond (to N)", "isotope": "14N", "quadrupole_coupling_size_MHz": 3.64, "highest_NQR_line_MHz": 3.54}, "N4": {"Vzz_1e21_V_per_m2": -6.98, "asymmetry": 0.82, "Vzz_axis": "at 63° to its shortest bond (to N)", "isotope": "14N", "quadrupole_coupling_size_MHz": 3.45, "highest_NQR_line_MHz": 3.3}}}, "structure": {"cell": {"a": 7.568, "b": 5.935, "c": 8.542, "beta": 116.79}, "sites": [["C", "4i", 0.0233, 0, 0.0906], ["H", "4i", 0.3785, 0, 0.8088], ["H", "4i", 0.3305, 0, 0.5841], ["H", "4i", 0.4236, 0, 0.2555], ["O", "4i", 0.3036, 0, 0.9349], ["O", "4i", 0.4288, 0, 0.712], ["N", "4i", 0.0197, 0, 0.6731], ["N", "4i", 0.1125, 0, 0.8477], ["N", "4i", 0.1689, 0, 0.3706], ["N", "4i", 0.2014, 0, 0.2299]], "relaxed_in": "r²SCAN+rVV10", "starting_structure": "a measured one from the Crystallography Open Database"}, "ground_state": {"method": "r²SCAN+rVV10", "program": "dft", "energy_above_hull_meV_per_atom": 440, "magnetic_order": "none"}, "notes_on_the_results": {"notes": ["By Löwdin's projections, N1's p orbital along the axis of Vzz holds 1.46 electrons, and the two across it 1.07 each on average; N3's p orbital along the axis of Vzz holds 1.43 electrons, and the two across it 1.09 each on average; N4's p orbital along the axis of Vzz holds 1.48 electrons, and the two across it 1.15 each on average. These counts move charge from anions to cations, so they compare only between sites with like neighbours, and to about 0.03 electron. In our tests such counts followed large changes of a gradient, but not always those of about 10%.", "Where the asymmetry is near 1, Vzz's sign and axis say little.", "The remaining notes are on the crystal's structure and ground state.", "Its volume ends 12% smaller and its cell's b ends 7% shorter than in the measured structure from which it began. The calculation leaves out thermal and zero-point expansion.", "Learned potentials relaxed some other structures of this formula and put them higher, and DFT didn't calculate them, so one may still be lower."]}, "run_times": {"this_property": ["r²SCAN+rVV10 single point with electric field gradients (20 atoms, 240 k-points): 7 s on 16 vCPUs (AMD EPYC).", "r²SCAN+rVV10 single point (20 atoms, 240 k-points): 8 s on 16 vCPUs (AMD EPYC).", "Together these used 4.0 vCPU-minutes."]}}